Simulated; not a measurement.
{"formula": "Cu3N", "space_group": "Pm-3m", "property": "point defect", "of": {"defect": "N vacancy"}, "method": {"name": "r²SCAN supercell at one k-point, searched from several starting structures in PBEsol, corrected for its size, and set against HSE06's band edges", "program": "VASP 6.6.1, with our DFT code for the band edges and the permittivity, and pydefect 0.10.1 for the correction", "known_error": "Seven anion vacancies' levels were 0.6 eV from measured ones on average; formation energies were 0.5 eV off for Schottky and Frenkel pairs, nearly all in halides, and a like calculation of neutral oxygen vacancies was 0.8 eV off."}, "notes": ["Aligned by the mean electrostatic potential, HSE06's valence-band top lies 0.70 eV below r²SCAN's, and its conduction-band bottom 0.09 eV below r²SCAN's, whose gap is 0.25 eV with the supercell's settings. Unless it is said below, a deep level stays put while those edges move, so its depth changes by that edge's shift."], "caution": "Some of these results are doubtful; see the notes after them.", "structure": {"cell": {"a": 3.788}, "sites": [["Cu", "3c", 0, 0.5, 0.5], ["N", "1b", 0.5, 0.5, 0.5]], "relaxed_in": "r²SCAN", "starting_structure": "a measured one from the Crystallography Open Database"}, "values": {"host_band_gap_eV": 0.87, "stable_charges": [1, 0], "transition_levels": [{"charges": "+1/0", "above_valence_band_eV": 0.85, "below_conduction_band_eV": 0.02, "kind": "shallow donor"}], "formation_energy_with_fermi_level_at_valence_band_top_eV": {"+1": 0.27, "0": 1.12}, "formation_energy_with_fermi_level_in_mid_gap_eV": 0.7, "growth_for_these_energies": {"chemical_potentials_from_elements_at_0_K_eV": {"N": 0.0}, "in_equilibrium_with": ["the phases into which the crystal would decompose, in its place", "elemental Cu"]}}, "ground_state": {"method": "r²SCAN", "program": "our DFT code", "energy_above_hull_meV_per_atom": 242, "magnetic_order": "none"}, "notes_on_the_results": {"notes": ["Charges from +3 to −3 were calculated, in a supercell of 64 atoms whose images lie 10.7 Å apart. There, at one mean-value k-point, away from Γ, VASP relaxed 15 defect structures with PBEsol, and then, with r²SCAN, the best at each charge that the defect held. A relaxation stops, often at its first step in the second functional, once it is predicted to gain under 4 meV more in the first or 8 meV in the second, and that gain is counted. One that runs out of steps may have up to 50 meV left. The size correction (after Kumagai and Oba) uses a static permittivity of 12.9.", "The level (+1/0) is shallow: no deeper state of its electron was found by a search that began in PBEsol, and a hydrogen-like model with a calculated band mass of 0.22 free-electron masses binds it by roughly 0.018 eV.", "At a charge of +1, its 6 nearest Cu (at first 1.89 Å away) move about 0.15 Å inwards.", "By these energies the crystal can't form from N₂ at 1000 K and 1 bar (−1.03 eV for N), so, of the growths that its competing phases allow, the one that needs the least of that gas is taken, whether or not it is the best. These energies put the crystal 238 meV per atom above its competing phases of other formulas, so it is taken as level with them, which narrows the chemical potentials' range or fixes them.", "With the Fermi level at the valence-band top, the formation energy is 2.72 eV at a charge of −1, 4.65 eV at −2 and 6.83 eV at −3. By these runs those charges are never stable, and in a larger cell the defect may not keep them.", "No growth is in equilibrium with so unstable a crystal. Its own atoms' chemical potentials are on average 0.24 eV higher than those that are used, and one element's may be several times that, which would shift the formation energies, but not the levels.", "The remaining notes are on the crystal's structure and ground state.", "Learned potentials relaxed some other structures of this formula and put them higher, and DFT didn't calculate them, so one may still be lower.", "In r²SCAN, a gap as narrow as this crystal's is often half the real one, or less."]}, "run_times": {"this_property": ["Our DFT code, r²SCAN single point (4 atoms, 256 k-points): 4 s on 4 vCPUs (AMD EPYC).", "Our DFT code, HSE06 single point with band energies (4 atoms, 256 k-points, bands at 1 k-point): 12 s on 16 vCPUs (AMD EPYC).", "Our DFT code, HSE06 single point (4 atoms, 256 k-points): 6 s on 16 vCPUs (AMD EPYC).", "Our DFT code, r²SCAN single point with band energies (4 atoms, 500 k-points, bands at 4 k-points): 5 s on 4 vCPUs (AMD EPYC).", "Our DFT code, r²SCAN DFPT Γ-point phonons, permittivity and Born charges with their ground state (4 atoms, 500 k-points, 5,324-point k-mesh for the density and further k-points of its own for the field's response): 89 s on 4 vCPUs (Intel Xeon).", "pydefect, finite-size charge corrections, 17 runs: 1 to 3 s each on 4 vCPUs (AMD EPYC), summing to 41 s.", "Its runs, timed or not, include those on the perfect crystal, and any on an element, but not those behind its hull of competing phases."]}}